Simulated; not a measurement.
{"formula": "Ca4PtAu3", "space_group": "Pmm2", "property": "relaxed structure and formation energy", "method": {"name": "r²SCAN", "program": "our DFT code", "known_error": "On alloys and other crystals with few anions or none in our tests, it missed measured formation enthalpies by 0.05 eV per atom and volumes by 1.5% on average. Its competing phases and elements may have used any of our builds. Put on one zero, their energies agreed within 0.13 meV per atom in nine of ten, but about one magnetic run in fifty ended in another state."}, "notes": ["A learned potential took the relaxation's first steps, and DFT finished it. No distortion of lower symmetry was looked for, except any that an order of spins or orbitals brings, so the crystal may be unstable against one.", "The values with spin–orbit coupling rest on a further run, with no atom moved. All the others leave it out. In our tests on six compounds, our DFT code and VASP differed by 0.01 eV per atom on average in the coupling's effect on the formation energy.", "The hull is built from a list of measured and predicted phases of these elements, in the same method. Most of those were relaxed by a learned potential and then loosely by DFT, which in a few left the potential's cell as it was.", "In our tests the cohesive energies of 22 transition metals missed by 0.4 eV per atom on average, and a compound carries its elements' errors in proportion.", "The states at the Fermi level are averaged over about 0.1 eV.", "A label such as Ca1 counts that element's sites, in the structure's order.", "The formation energy is relative to fcc Ca, fcc Pt and fcc Au.", "Our list of phases has no other structure of this formula, so none was compared."], "structure": {"cell": {"a": 4, "b": 4.527, "c": 10.865}, "sites": [["Ca", "1a", 0, 0, 0], ["Ca", "1b", 0, 0.5, 0.2936], ["Ca", "1c", 0.5, 0, 0.5197], ["Ca", "1d", 0.5, 0.5, 0.7883], ["Pt", "1a", 0, 0, 0.7292], ["Au", "1b", 0, 0.5, 0.5724], ["Au", "1c", 0.5, 0, 0.2312], ["Au", "1d", 0.5, 0.5, 0.0711]], "relaxed_in": "r²SCAN", "before_relaxation": {"source": "a calculated one from the Alexandria database", "space_group": "Pmm2", "cell": {"a": 4.005, "b": 4.568, "c": 10.979}, "sites": [["Ca", "1a", 0, 0, 0], ["Ca", "1b", 0, 0.5, 0.2913], ["Ca", "1c", 0.5, 0, 0.5191], ["Ca", "1d", 0.5, 0.5, 0.7877], ["Pt", "1a", 0, 0, 0.7296], ["Au", "1b", 0, 0.5, 0.5698], ["Au", "1c", 0.5, 0, 0.2319], ["Au", "1d", 0.5, 0.5, 0.0695]]}}, "values": {"formation_energy_eV_per_atom": -0.889, "energy_above_hull_meV_per_atom": 4, "cohesive_energy_eV_per_atom": 3.92, "band_gap_eV": 0.0, "states_at_fermi_level_per_eV_per_atom": 0.41, "unenhanced_sommerfeld_coefficient_mJ_per_K2_per_mol_of_atoms": 0.97, "density_g_per_cm3": 7.99, "volume_Å3_per_atom": 24.59, "magnetic_order": "none", "formation_energy_with_spin_orbit_eV_per_atom": -0.875, "band_gap_with_spin_orbit_eV": 0.0, "states_at_fermi_level_with_spin_orbit_per_eV_per_atom": 0.44, "dimensions_of_bonding": 3, "is_polar": true, "nearest_neighbours_Å": {"Pt–Au": 2.83, "Au–Au": 2.85, "Ca–Pt": 2.94, "Ca–Au": 3.03}, "neighbours": {"Ca1": "1 Pt at 2.94 Å, 6 Au (4 at 3.12 and 2 at 3.21 Å) and 4 Ca at 3.80 Å", "Ca2": "7 Au (1 at 3.03, 4 at 3.10 and 2 at 3.14 Å)", "Ca3": "2 Pt at 3.03 Å and 5 Au (4 at 3.07 and 1 at 3.13 Å)", "Ca4": "3 Au (1 at 3.07 and 2 at 3.08 Å), 4 Pt at 3.09 Å and 6 Ca (2 at 3.69 and 4 at 3.80 Å)", "Pt": "2 Au at 2.83 Å and 7 Ca (1 at 2.94, 2 at 3.03 and 4 at 3.09 Å)", "Au1": "2 Pt at 2.83 Å and 7 Ca (1 at 3.03, 4 at 3.07 and 2 at 3.08 Å)", "Au2 and Au3": "2 Au at 2.85 Å and 7 Ca at 3.07 to 3.21 Å"}, "shortest_distances_of_other_pairs_Å": {"Pt–Pt": 4.0}, "lowest_mixture_of_other_formulas": [{"formula": "Ca2PtAu", "space_group": "P2_1/m", "share_of_atoms": 0.5, "formation_energy_eV_per_atom": -0.933, "structure_is_from": "Alexandria"}, {"formula": "CaAu", "space_group": "P2_1/m", "share_of_atoms": 0.5, "formation_energy_eV_per_atom": -0.853, "structure_is_by_analogy": true}], "energy_above_that_mixture_meV_per_atom": 4}, "notes_on_the_results": {"notes": ["The relaxed crystal is itself among the listed phases, one from Alexandria.", "No lower state came from starting with parallel spins."]}, "run_times": {"relaxation_and_ground_state": ["The learned potential PET-MAD, first guess at the structure, which DFT may not use (8 atoms): 13 s on 4 vCPUs (AMD EPYC).", "Our DFT code, r²SCAN single point, 5 runs (8 atoms): from 14 s (168 k-points, light settings) to 37 s (432 k-points) on 4 vCPUs (AMD EPYC), summing to 1.9 min.", "Our DFT code, r²SCAN relaxation (8 atoms, 192 k-points, 4 steps): 14 s on 16 vCPUs (AMD EPYC).", "Our DFT code, r²SCAN single point with band energies (8 atoms, 240 k-points, bands at 225 k-points): 18 s on 16 vCPUs (AMD EPYC).", "Our DFT code, r²SCAN single point with density of states (8 atoms, 120 k-points, 960-point k-mesh for the density of states): 11 s on 16 vCPUs (AMD EPYC).", "Our DFT code, r²SCAN+SOC single point with density of states (8 atoms, 120 k-points, 960-point k-mesh for the density of states): 44 s on 16 vCPUs (AMD EPYC).", "Together these used 32 vCPU-minutes."]}}